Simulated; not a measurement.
{"formula": "OsCl2F2", "space_group": "Cmmm", "property": "Bader charges", "method": {"name": "r²SCAN+rVV10, with Bader's analysis of the density", "program": "our DFT code", "known_error": "In our tests on over 100 crystals, our DFT code's and VASP's mean charges of an element differed by 0.01 e in the median, and by about 0.3 e at most, in perchlorates, where our DFT code's match a calculation with all the electrons."}, "notes": ["A Bader charge is not an oxidation state: in a salt it's usually smaller, and in an alloy it also counts how the atoms share the space.", "Our own script averages the atoms' charges, and gives any maximum of the density on a bond between two like atoms of a non-metal or metalloid to those atoms.", "The values leave out spin–orbit coupling.", "The remaining notes are on the crystal's structure and ground state.", "Without a U, the gap in r²SCAN+rVV10 of a compound with moments on an open d shell can be several times too narrow.", "The magnetic orders were compared without spin–orbit coupling, which is strong on Os, and can change which is lowest.", "r²SCAN+rVV10 can choose the wrong magnetic order, or give one to a crystal that really has none."], "caution": "The crystal's structure or ground state is in some doubt; see the notes after the results.", "values": {"mean_charges_e": {"Os": 1.84, "Cl": -0.31, "F": -0.61}, "mean_basin_volumes_Å3": {"Os": 13.2, "Cl": 22.7, "F": 14.3}}, "structure": {"cell": {"a": 7.301, "b": 6.735, "c": 3.548}, "sites": [["Os", "2a", 0, 0, 0], ["Cl", "4j", 0, 0.2304, 0.5], ["F", "4g", 0.2583, 0, 0]], "relaxed_in": "r²SCAN+rVV10", "starting_structure": "a calculated one, made by putting other elements into a structure from the Materials Project or the Crystallography Open Database and relaxing it with the learned potential PET-OMat"}, "ground_state": {"method": "r²SCAN+rVV10", "program": "our DFT code", "energy_above_hull_meV_per_atom": 0, "magnetic_order": "antiferromagnetic"}, "notes_on_the_results": {"notes": ["The remaining notes are on the crystal's structure and ground state.", "The crystal's relaxation moved far from the starting structure.", "By the formula's charges, its Os has four 5d electrons, and in an octahedron spin–orbit coupling usually leaves such an ion with no moment (J = 0). So the real crystal may well have no moments on Os, and no order of them. In our tests K₂OsBr₆ and Ba₂YIrO₆ kept their moments even with the coupling, though both are really non-magnetic (Warzanowski et al., doi:10.1103/PhysRevB.108.125120, 2023; and Hammerath et al., arXiv:1707.06027, 2017)."]}, "run_times": {"this_property": ["Our DFT code, r²SCAN+rVV10 single point with Bader charges (10 atoms, 216 k-points, spin-polarised): 12 s on 16 vCPUs (AMD EPYC)."]}}